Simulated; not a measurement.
{"formula": "CaNi4Ga6", "space_group": "P-6m2", "property": "Bader charges", "method": {"name": "r²SCAN, with Bader's analysis of the density", "program": "our DFT code", "known_error": "In our tests on over 100 crystals, our DFT code's and VASP's mean charges of an element differed by 0.01 e in the median, and by about 0.3 e at most, in perchlorates, where our DFT code's match a calculation with all the electrons."}, "notes": ["Sites are numbered by element in the order of the structure's list, and are given only where an element's atoms differ by 0.05 e or more.", "A Bader charge is not an oxidation state: in a salt it's usually smaller, and in an alloy it also counts how the atoms share the space.", "Our own script averages the atoms' charges, and gives any maximum of the density on a bond between two like atoms of a non-metal or metalloid to those atoms.", "Electrons between the atoms, as in an electride, count as an atom's unless the density has a maximum there."], "values": {"mean_charges_e": {"Ca": 1.39, "Ni": -0.57, "Ga": 0.15}, "charges_of_unlike_sites_e": {"Ni1": -0.73, "Ni2": -0.51, "Ga1": 0.23, "Ga2": 0.06}, "mean_basin_volumes_Å3": {"Ca": 13.4, "Ni": 14.4, "Ga": 15.1}}, "structure": {"cell": {"a": 6.891, "c": 3.92}, "sites": [["Ca", "1a", 0, 0, 0], ["Ni", "1c", "1/3", "2/3", 0], ["Ni", "3k", 0.7878, 0.2122, 0.5], ["Ga", "3j", 0.5342, 0.4658, 0], ["Ga", "3k", 0.1982, 0.8018, 0.5]], "relaxed_in": "r²SCAN", "starting_structure": "a calculated one from the Alexandria database"}, "ground_state": {"method": "r²SCAN", "program": "our DFT code", "energy_above_hull_meV_per_atom": 70, "magnetic_order": "none"}, "run_times": {"this_property": ["Our DFT code, r²SCAN single point with Bader charges (11 atoms, 637 k-points): 54 s on 4 vCPUs (AMD EPYC)."]}}